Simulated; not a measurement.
{"formula": "Na6CoSe4", "space_group": "P6_3mc", "property": "surface energy and band edges", "of": {"face": "(1 0 -1 1)", "terminations": ["half a plane of Na, with Na at 0.35 Å and Na3Se2 at 0.48 Å beneath it as cut", "half a plane of Na, with Se at 1.20 Å beneath it as cut"]}, "method": {"name": "r²SCAN on a slab, with HSE06 for the band edges that are marked so", "program": "dft"}, "notes": ["The cut leaves half of one plane on each side, and a face that ends in a whole plane can have very different values.", "The cut breaks 14.1 Na–Se (2.85 to 3.24 Å) and 1.0 Co–Se (2.45 Å) bonds per nm², for the two new faces together.", "The slab's two sides differ, so its energy and stress are their means, and any pair of numbers is in the order of the terminations.", "The slab is bare and stoichiometric. A learned potential (PET-OMat) chose its cut and starting positions, from which r²SCAN relaxed it, with its middle held.", "The remaining notes are on the crystal's structure and ground state.", "r²SCAN can choose the wrong magnetic order, or give one to a crystal that really has none."], "caution": "Some of these results are doubtful; see the notes after them.", "values": {"mean_surface_energy_J_per_m2": null, "ionisation_energy_eV": null, "electron_affinity_eV": null}, "structure": {"cell": {"a": 9.256, "c": 7.134}, "sites": [["Na", "6c", 0.1482, 0.8518, 0], ["Na", "6c", 0.471, 0.529, 0.3265], ["Co", "2b", "1/3", "2/3", 0.71], ["Se", "2b", "1/3", "2/3", 0.0527], ["Se", "6c", 0.1884, 0.8116, 0.6021]], "relaxed_in": "r²SCAN", "starting_structure": "a calculated one from the Materials Project", "slab": {"atoms": 132, "thickness_A": 16.0, "surface_cell": {"a": 11.69, "b": 17.55, "gamma": 75.6}}}, "ground_state": {"method": "r²SCAN", "program": "dft", "energy_above_hull_meV_per_atom": 0, "magnetic_order": "antiferromagnetic"}, "notes_on_the_results": {"notes": ["Those differ slightly, which adds to the error of any difference between the runs, and can by itself fail a check.", "The slab, or the cell that it's set against, may not have kept the crystal's state of spins and orbitals, since the slab has under a quarter of that cell's gap. So its figures are unreliable, and none is given as a value.", "The remaining notes are on the crystal's structure and ground state.", "Without a U, the gap in r²SCAN of a compound with moments on an open d shell can be several times too narrow."], "on_the_method": {"known_error": "None applies, since it gives no value."}}, "run_times": {"this_property": ["The learned potential PET-OMat, first guess at the structure, which DFT may not use (22 atoms): 10 s on 4 vCPUs (AMD EPYC).", "The learned potential PET-OMat, screening and relaxations of candidate slabs, 5 runs: from 93 s (at most 96 atoms, 1 face) to 5.7 min (at most 96 atoms, 10 faces) on 16 vCPUs (AMD EPYC), summing to 16 min.", "r²SCAN relaxation in a fixed cell, 9 runs (spin-polarised, cell with vacuum): from 78 s (44 atoms, 16 k-points, 2 steps) to 14 min (132 atoms, 4 k-points, 5 steps) on 16 vCPUs, summing to 41 min.", "r²SCAN single point, 22 runs (spin-polarised): from 17 s (44 atoms, 4 k-points, cell with vacuum) to 26 min (132 atoms, 6 k-points, cell with vacuum) on 16 vCPUs, summing to 1.9 h.", "r²SCAN single point, 4 runs (22 atoms, spin-polarised): from 51 s (3×3×3 k-mesh) to 2.0 min (45 k-points) on 4 vCPUs (Intel Xeon), summing to 4.9 min.", "r²SCAN single point, 2 runs (132 atoms, spin-polarised, cell with vacuum): 13 min (20 k-points) and 54 min (24 k-points) on 32 vCPUs.", "r²SCAN single point with band energies, 4 runs (spin-polarised, cell with vacuum): from 1.9 min (66 atoms, 9 k-points, bands at 14 k-points) to 47 min (132 atoms, 6 k-points, bands at 14 k-points) on 16 vCPUs, summing to 84 min.", "r²SCAN single point with band energies (22 atoms, 3×3×3 k-mesh, bands at 1 k-point, spin-polarised): 36 s on 4 vCPUs (Intel Xeon).", "HSE06 single point with band energies (22 atoms, 3×3×3 k-mesh, bands at 3 k-points, spin-polarised): 3.1 min on 32 vCPUs (Intel Xeon).", "HSE06 single point, 2 runs (spin-polarised, cell with vacuum): 2.0 min (44 atoms, 4 k-points) and 9.6 min (66 atoms, 2 k-points) on 16 vCPUs.", "HSE06 single point (88 atoms, 2 k-points, spin-polarised, cell with vacuum): 12 min on 32 vCPUs (Intel Xeon).", "r²SCAN single point, 2 runs (66 atoms, spin-polarised, cell with vacuum): 12 min (9 k-points) and 22 min (36 k-points) on 16 vCPUs.", "Together these used 124 vCPU-hours.", "These runs were for 6 cuts of its faces together."]}}